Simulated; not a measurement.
{"subject": "Diffusion of one Ni adatom on Ag(100)", "series": ["Adatoms on Ag(100), in which the adatom changes", "Ni adatoms on metals' fcc (100) faces, in which the substrate's metal changes"], "substrate": "The cell has Ag₈₀ and one adatom, in 11.53 × 11.53 Å at 90°, and is 23.7 Å high. It was cut from the fcc crystal (a = 4.077 Å in r²SCAN+rVV10), with close-packed rows along x, and its lowest 32 atoms are held. The clean slab was relaxed in each semilocal method, also from one random shake, which found nothing lower by over 0.02 eV. No other reconstruction was tried, whatever the real face does.", "method": {"r²SCAN+rVV10": "Plane-wave PAW in the DFT code, with a cutoff of 510 eV (the middle of a smooth one), 3 × 3 k-points centred on Γ, Gaussian smearing of 0.15 eV extrapolated to zero, and a dipole correction. Spin is collinear, with a free moment. Each site and saddle is converged to 0.03 eV/Å on DFT's own forces, and each saddle's DFT curvature along its path is negative or nearly zero, unless a doubt says otherwise. Forces had an SCF tolerance of 1e-6 eV an atom, which is looser than the default. Each energy had the default, and the program's search for lower electronic states.", "PBEsol": "Converged in the same way at its own lattice constant (-0.6%), with a cutoff of 420 eV. Its points began at r²SCAN+rVV10's, and it had no search of its own for other sites or paths.", "RPBE": "Converged in the same way at its own lattice constant (+3.3%), with a cutoff of 420 eV. Its points began at r²SCAN+rVV10's, and it had no search of its own for other sites or paths.", "search": "The learned potential PET-OMat-S v1.0.0, corrected to this case's 16 r²SCAN+rVV10 points, proposed the structures. From 4 unlike places it found 1 site and traced 1 path between sites, and 2 exchanges with one surface atom, of which DFT followed the lowest if it came within about 0.6 eV of the hops. Every energy here is DFT's, but which sites a saddle joins, and the stability of each point in other directions, rest on that corrected potential.", "left_out": "The energies have no zero-point or thermal part, and no spin–orbit coupling. The cell is neutral, and the surface has no defects but those named."}, "known_errors": ["Against 87 measured barriers on flat faces, mostly of metals, r²SCAN+rVV10's median error is 26% (0.08 eV), more often too high than too low, which misses our mark of 20%. Between cases that share an adatom or a substrate and differ by over 0.1 eV, it has the right order in 169 of 186 pairs, with a mean error of 47% of the mean difference. The measurements have errors too, and those of different laboratories sometimes differ severalfold. On the 67 that all three have, the median errors are 25% in r²SCAN+rVV10, 26% in PBEsol and 19% in RPBE.", "Against 26 measured adsorption energies of metal atoms, nearly all on metals, r²SCAN+rVV10's median error is 26% (0.53 eV; always guessing the measured median gives 15%), and it binds too strongly in 21. That misses our mark of 10%.", "A harder search from other starts, begun on another potential, was made for 24 random cases of this sort. It changed none of 31 barriers by over 0.03 eV, and 2 more had a value in only one of the searches. Rearranged structures are only met by chance, and it met one over 0.1 eV below the usual search's lowest in 1 of those cases. In one its lowest site was 1.6 eV (20%) higher.", "In 15 random cases on flat metals, two more layers with a finer k-mesh and more vacuum changed barriers by a mean of 0.01 eV (2% of their mean size) and at most 0.03 eV, and adsorption energies by a mean of 0.04 eV (1% or less of their mean size) and at most 0.14 eV. In 1 case the larger cell gave no barrier. In one more the two cells' lowest sites were unlike structures, 2.8 eV apart.", "In 11 random cases on flat metals, a wider cell changed barriers by a mean of 0.01 eV (3% of their mean size) and at most 0.07 eV, and adsorption energies by a mean of 0.04 eV (1% of their mean size) and at most 0.11 eV. In one more the two cells' lowest sites were unlike structures, 1.1 eV apart."], "meanings": "An adsorption energy is from the clean slab and the free atom, and is negative where the atom binds. A barrier for hopping is the highest saddle on the lowest route that was found from the adatom's lowest site to a copy of it, less that site's energy. A structure counts as rearranged, and not as a site, if an atom of the slab has left its place, or if the adatom lies over 2 Å below where it would touch the slab from above (by covalent radii). In an exchange the adatom takes a surface atom's place, and that atom becomes the adatom. Its barrier also counts from the lowest site.", "energies_eV": {"barrier for hopping, in the easiest direction": {"r²SCAN+rVV10": 0.743, "PBEsol": 0.965, "RPBE": 0.757}, "barrier for exchange with a surface atom": {"r²SCAN+rVV10": 0.483, "PBEsol": 0.462, "RPBE": 0.317}, "adsorption energy": {"r²SCAN+rVV10": -2.947, "PBEsol": -3.555, "RPBE": -2.43}}, "agreement_between_methods": ["The barrier for hopping spans 0.222 eV among these 3 methods, or 27% of their mean size.", "The adsorption energy spans 1.125 eV among these 3 methods, or 38% of their mean size.", "Of the easiest hop and exchange, exchange is lower in r²SCAN+rVV10, PBEsol and RPBE.", "They agree on the sign of each energy that more than one of them gives."], "rates_per_second": {"about": "At 25, 100, 250 and 400 °C, for crossing one copy of that saddle from the site that its barrier counts from, by transition-state theory with no tunnelling or recrossing. Every method takes r²SCAN+rVV10's prefactors, which treat the adatom alone, on a held slab, as a quantum harmonic oscillator. The prefactors haven't been checked against measurements, and an error of 0.1 eV in a barrier changes a rate 49-fold at 25 °C and 5.6-fold at 400 °C.", "hopping, in the easiest direction": {"prefactor": "4.4e12, 4.3e12, 4.3e12, 4.3e12 (from vibrations of 4.4, 4.5 and 4.5 THz at the site, and 3.9 and 5.2 THz across the saddle)", "r²SCAN+rVV10": "1.2e0, 4.0e2, 3.0e5, 1.2e7", "PBEsol": "2.1e-4, 4.0e-1, 2.2e3, 2.6e5", "RPBE": "7.0e-1, 2.6e2, 2.2e5, 9.3e6", "fastest_over_slowest": "5.7e3, 1.0e3, 1.4e2, 46"}, "exchange with a surface atom": {"prefactor": "4.4e12, 4.3e12, 4.3e12, 4.3e12 (assumed to be that for hopping in the easiest direction, so these rates may be tenfold off or more)", "r²SCAN+rVV10": "3.0e4, 1.3e6, 9.6e7, 1.0e9", "PBEsol": "6.8e4, 2.5e6, 1.5e8, 1.5e9", "RPBE": "1.9e7, 2.3e8, 3.8e9, 1.8e10", "fastest_over_slowest": "6.4e2, 1.7e2, 40, 17"}}, "routes_in_r²SCAN+rVV10": {"barrier for hopping, in the easiest direction": "Routes of this height span the whole plane. On the corrected potential one of them has 1 move, of 2.9 Å, and advances by (0.0, 2.9) Å.", "barrier for exchange with a surface atom": "On the corrected potential the Ag atom that is pushed out ends 3.6 Å from where the adatom was."}, "sites_and_saddles_in_r²SCAN+rVV10": {"lowest site": {"place": "a fourfold hollow", "nearest_neighbours_A": "2 Ag at 2.53, 2 Ag at 2.54", "height_over_the_clean_slab's_outermost_atom_A": 1.4, "most_displaced_atom_of_the_slab": "Ag, by 0.08 Å", "adatom's_Bader_charge_e": 0.11, "adatom's_Hirshfeld_moment_muB": 1.02, "cell's_moment_muB": 0.99, "change_in_the_work_function_eV": -0.07, "atoms_around_the_adatom_A": "Ni 0.00 0.00 0.00; Ag 1.50 1.50 -1.39; Ag 1.50 -1.50 -1.39; Ag -1.50 1.50 -1.39; Ag -1.50 -1.50 -1.39; Ag 0.00 0.00 -3.37"}, "saddle of the hop": {"energy_over_the_lowest_site_eV": 0.743, "place": "a bridge", "nearest_neighbours_A": "2 Ag at 2.47", "height_over_the_clean_slab's_outermost_atom_A": 1.89, "most_displaced_atom_of_the_slab": "Ag, by 0.10 Å", "adatom's_Bader_charge_e": 0.1, "adatom's_Hirshfeld_moment_muB": 1.17, "cell's_moment_muB": 1.17, "change_in_the_work_function_eV": -0.15, "adatom's_rough_share_of_the_motion_along_the_path": 0.94, "atoms_around_the_adatom_A": "Ni 0.00 0.00 0.00; Ag 1.52 -0.01 -1.94; Ag -1.52 -0.01 -1.94; Ag 1.43 2.84 -1.85; Ag -1.44 2.84 -1.85; Ag -1.44 -2.87 -1.85; Ag 1.43 -2.87 -1.85; Ag 0.00 1.44 -3.92; Ag 0.00 -1.46 -3.91"}, "saddle of the exchange": {"energy_over_the_lowest_site_eV": 0.483, "nearest_neighbours_A": "1 Ag at 2.44, 2 Ag at 2.45, 1 Ag at 2.63, 1 Ag at 2.65", "height_over_the_clean_slab's_outermost_atom_A": 0.59, "most_displaced_atom_of_the_slab": "Ag, by 1.27 Å, with its neighbours 1 Ni at 2.44, 2 Ag at 2.62, 1 Ag at 2.87, 1 Ag at 3.02 Å", "adatom's_Bader_charge_e": 0.11, "adatom's_Hirshfeld_moment_muB": 0.99, "cell's_moment_muB": 1.0, "change_in_the_work_function_eV": 0.04, "adatom's_rough_share_of_the_motion_along_the_path": 0.55, "atoms_around_the_adatom_A": "Ni 0.00 0.00 0.00; Ag -1.72 -1.73 0.16; Ag -1.17 2.08 -0.56; Ag 2.08 -1.18 -0.56; Ag 0.42 0.41 -2.56; Ag 1.83 1.82 -0.56; Ag -2.42 0.43 -2.51; Ag 0.45 -2.44 -2.52"}, "end of the exchange": {"nearest_neighbours_A": "1 Ag at 2.52, 2 Ag at 2.62, 2 Ag at 2.64, 2 Ag at 2.75, 2 Ag at 2.93", "height_over_the_clean_slab's_outermost_atom_A": -0.37, "most_displaced_atom_of_the_slab": "Ag, by 2.24 Å, with its neighbours 1 Ni at 2.52, 2 Ag at 2.69, 1 Ag at 2.89 Å", "place": "in the place of the atom that it pushed out", "adatom's_Bader_charge_e": 0.03, "adatom's_Hirshfeld_moment_muB": 0.0, "change_in_the_work_function_eV": -0.1, "atoms_around_the_adatom_A": "Ni 0.00 0.00 0.00; Ag -1.12 -1.12 1.97; Ag 1.43 1.43 -1.66; Ag -1.45 -1.45 -1.63; Ag 1.44 -1.46 -1.66; Ag -1.46 1.44 -1.66; Ag 2.72 -0.01 0.38; Ag -0.01 2.73 0.38; Ag 0.08 -2.91 0.35; Ag -2.91 0.08 0.35; Ag -0.01 -0.01 -3.68; Ag -2.85 -2.85 0.44; Ag 2.87 2.87 0.37; Ag 2.92 -2.89 0.37; Ag -2.89 2.92 0.37"}}, "clean_surface": {"work_function_eV": {"r²SCAN+rVV10": 4.29, "PBEsol": 4.39, "RPBE": 4.06}, "top_layer's_d_band_centre_from_the_Fermi_level_eV": {"r²SCAN+rVV10": {"Ag": -4.38}}}, "free_atom": {"moment_muB": {"r²SCAN+rVV10": 2.0, "PBEsol": 2.0, "RPBE": 2.0}}, "run_times": ["r²SCAN+rVV10 relaxation of a bulk metal in the DFT code (1 atoms): 8 s on 8 vCPUs (AMD EPYC).", "r²SCAN+rVV10 relaxation of a clean slab (80 atoms): 456 s on 16 vCPUs (AMD EPYC).", "search for sites and paths on the learned potential PET-OMat-S v1.0.0 (81 atoms): 71 s on 8 vCPUs (Intel Xeon).", "r²SCAN+rVV10 single points that steer the search in the DFT code, 4 runs (81 atoms): 30 to 92 s each on one H100.", "search for sites and paths on the learned potential PET-OMat-S v1.0.0, corrected to the DFT points so far, 2 runs (81 atoms): 117 to 151 s each on 8 vCPUs (Intel Xeon).", "r²SCAN+rVV10 points that settle a minimum, and its search for lower states, in the DFT code, 2 runs (81 atoms): 67 to 84 s each on one H100.", "r²SCAN+rVV10 points that settle a saddle, and its search for lower states, in the DFT code, 2 runs (81 atoms): 153 to 202 s each on one H100.", "r²SCAN+rVV10 single point of a clean slab, with the search for lower states, in the DFT code (80 atoms): 2,434 s on 16 vCPUs (Intel Xeon).", "r²SCAN+rVV10 states of a free atom in the DFT code (1 atoms): 150 s on 8 vCPUs (AMD EPYC).", "r²SCAN+rVV10 single points for the adatom's vibrations in the DFT code, 2 runs (81 atoms): 82 to 173 s each on one H100.", "PBEsol relaxation of a bulk metal in the DFT code (1 atoms): 8 s on 8 vCPUs (AMD EPYC).", "PBEsol relaxation of a clean slab, 2 runs (80 atoms): 26 to 237 s each on 16 vCPUs (AMD EPYC).", "PBEsol single point of a clean slab, with the search for lower states, in the DFT code (80 atoms): 247 s on 16 vCPUs (AMD EPYC).", "PBEsol states of a free atom in the DFT code (1 atoms): 58 s on 8 vCPUs (AMD EPYC).", "PBEsol points that settle a minimum, and its search for lower states, in the DFT code (81 atoms): 31 s on one H100.", "PBEsol points that settle a saddle, and its search for lower states, in the DFT code, 2 runs (81 atoms): 36 to 48 s each on one H100.", "RPBE relaxation of a bulk metal in the DFT code (1 atoms): 8 s on 8 vCPUs (AMD EPYC).", "RPBE relaxation of a clean slab, 2 runs (80 atoms): 24 to 261 s each on 16 vCPUs (AMD EPYC).", "RPBE single point of a clean slab, with the search for lower states, in the DFT code (80 atoms): 280 s on 16 vCPUs (AMD EPYC).", "RPBE states of a free atom in the DFT code (1 atoms): 18 s on 8 vCPUs (AMD EPYC).", "RPBE points that settle a minimum, and its search for lower states, in the DFT code (81 atoms): 33 s on one H100.", "RPBE points that settle a saddle, and its search for lower states, in the DFT code, 2 runs (81 atoms): 48 to 72 s each on one H100."]}